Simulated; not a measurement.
{"formula": "V3CrCo12", "space_group": "P4/mmm", "property": "electric field gradients and quadrupole couplings", "method": {"name": "r²SCAN", "program": "dft", "known_error": "In our tests on 74 crystals, none a known magnet or with a U, 83 quadrupole couplings lay typically 10% from the measured ones, but small ones can be far off, and in four salts with nearly degenerate d orbitals Fe's Mössbauer splittings were mostly 1.6 to 3 times too large."}, "notes": ["The gradients are for atoms at rest. Vzz is the tensor's principal value of largest size. A coupling is the size of eQVzz/h, for the isotope's tabulated quadrupole moment Q (Stone, IAEA, INDC(NDS)-0833, 2021). A site's number counts its element's sites in the structure's order.", "The gradients are those of the magnetic state, whose order, uneven filling of the orbitals or slight distortion can give a site a gradient or an asymmetry that the structure's symmetry forbids. Where it makes a site's atoms differ, the largest is given. An NQR line leaves out the hyperfine field of that order, which would split it.", "The remaining notes are on the crystal's structure and ground state.", "r²SCAN puts the magnetic metals Cr, Fe and Co too low in energy beside many of their compounds, so one that has been made can seem unstable, most of all where that element is among its competing phases.", "r²SCAN can give a metal moments that are too large, or that the real one lacks, and can choose the wrong order."], "caution": "Some of these results are doubtful; see the notes after them.", "values": {"sites": {"V1": {"Vzz_1e21_V_per_m2": 0.01}, "V2": {"Vzz_1e21_V_per_m2": -0.2, "asymmetry": 0.0, "Vzz_axis": "along c", "isotope": "51V", "quadrupole_coupling_size_MHz": 0.254, "highest_NQR_line_MHz": 0.055}, "Cr": {"Vzz_1e21_V_per_m2": -0.01}, "Co1": {"Vzz_1e21_V_per_m2": -0.73, "asymmetry": 0.0, "isotope": "59Co", "quadrupole_coupling_size_MHz": 7.38, "highest_NQR_line_MHz": 1.58}, "Co2": {"Vzz_1e21_V_per_m2": 1.74, "asymmetry": 0.0, "isotope": "59Co", "quadrupole_coupling_size_MHz": 17.6, "highest_NQR_line_MHz": 3.78}, "Co3": {"Vzz_1e21_V_per_m2": -1.8, "asymmetry": 0.0, "isotope": "59Co", "quadrupole_coupling_size_MHz": 18.2, "highest_NQR_line_MHz": 3.91}, "Co4": {"Vzz_1e21_V_per_m2": -1.38, "asymmetry": 0.07, "isotope": "59Co", "quadrupole_coupling_size_MHz": 14.0, "highest_NQR_line_MHz": 3.01}, "Co5": {"Vzz_1e21_V_per_m2": -0.51, "asymmetry": 0.29, "isotope": "59Co", "quadrupole_coupling_size_MHz": 5.23, "highest_NQR_line_MHz": 1.11}}}, "structure": {"cell": {"a": 3.519, "c": 14.052}, "sites": [["V", "1a", 0, 0, 0], ["V", "2g", 0, 0, 0.2484], ["Cr", "1b", 0, 0, 0.5], ["Co", "1c", 0.5, 0.5, 0], ["Co", "1d", 0.5, 0.5, 0.5], ["Co", "2h", 0.5, 0.5, 0.2498], ["Co", "4i", 0, 0.5, 0.1247], ["Co", "4i", 0, 0.5, 0.3755]], "relaxed_in": "r²SCAN", "starting_structure": "a calculated one from the Alexandria database"}, "ground_state": {"method": "r²SCAN", "program": "dft", "energy_above_hull_meV_per_atom": 79, "magnetic_order": "ferrimagnetic"}, "notes_on_the_results": {"notes": ["At V1, a coarser mesh of k-points changes the gradient by 77%.", "By Löwdin's projections, V1's d orbitals hold 3.95 electrons, and dxy + dx²−y² − (dxz + dyz)/2 − dz² is −0.01, with z along the axis of Vzz; V2's d orbitals hold 3.94 electrons, and dxy + dx²−y² − (dxz + dyz)/2 − dz² is −0.01, with z along the axis of Vzz. These counts move charge from anions to cations, so they compare only between sites with like neighbours, and to about 0.03 electron. A positive imbalance makes Vzz more positive, but uneven p orbitals, which aren't counted, often outweigh it.", "At Cr, Co1, Co2, Co3, Co4 and Co5, a coarser mesh of k-points may change the gradient by up to a quarter, or by 0.04 × 10²¹ V/m² where it is small.", "At V1 the asymmetry comes out as 0.00, with Vzz along c, and 51V's coupling and highest NQR line as 0.0086 and 0.0018 MHz. Only Vzz is given as a value, and it shows only that the gradient is near zero, since in a metal so small a one may be mostly the k-mesh's noise.", "At Cr the asymmetry comes out as 0.00, and 53Cr's coupling and highest NQR line as 0.05 and 0.025 MHz. Only Vzz is given as a value, and it shows only that the gradient is near zero, since in a metal so small a one may be mostly the k-mesh's noise."]}, "run_times": {"this_property": ["r²SCAN single point with electric field gradients, 2 runs (16 atoms, spin-polarised): 61 s (512 k-points) and 75 s (1,014 k-points) on 16 vCPUs (AMD EPYC).", "r²SCAN single point (16 atoms, 1,176 k-points, spin-polarised): 2.3 min on 16 vCPUs (Intel Xeon).", "Together these used 73 vCPU-minutes."]}}